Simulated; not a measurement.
{"formula": "CaAg4Ga", "space_group": "F-43m", "property": "electric field gradients and quadrupole couplings", "method": {"name": "r²SCAN", "program": "dft", "known_error": "In our tests on 74 crystals, 83 quadrupole couplings of various elements lay typically 10% from the measured ones, and within 25% four times in five, though small ones can be far off."}, "notes": ["The gradients are for atoms at rest. Vzz is the tensor's principal value of largest size."], "structure": {"cell": {"a": 7.814}, "sites": [["Ca", "4a", 0, 0, 0], ["Ag", "16e", 0.6247, 0.6247, 0.6247], ["Ga", "4c", 0.25, 0.25, 0.25]], "relaxed_in": "r²SCAN", "starting_structure": "a calculated one from the Alexandria database"}, "values": {"sites": {"Ca": {"Vzz_1e21_V_per_m2": 0.0}, "Ag": {"Vzz_1e21_V_per_m2": -9.07, "asymmetry": 0.0, "Vzz_axis": "along ⟨111⟩"}, "Ga": {"Vzz_1e21_V_per_m2": 0.0}}}, "ground_state": {"method": "r²SCAN", "program": "dft", "energy_above_hull_meV_per_atom": 107, "magnetic_order": "none"}, "notes_on_the_results": {"notes": ["Among the atoms of Ag, Vzz lies along 4 different directions.", "By Löwdin's projections, Ag's d orbitals hold 9.84 electrons, and dxy + dx²−y² − (dxz + dyz)/2 − dz² is 0.00, with z along the axis of Vzz. These counts move charge from anions to cations, so they compare only between sites with like neighbours, and to about 0.03 electron. A positive imbalance makes Vzz more positive, but uneven p orbitals, which aren't counted, often outweigh it."]}, "run_times": {"this_property": ["r²SCAN single point with electric field gradients, 2 runs (6 atoms): 30 s (12×12×12 k-mesh) and 48 s (15×15×15 k-mesh) on 4 vCPUs (Intel Xeon).", "r²SCAN single point (6 atoms, 9×9×9 k-mesh): 20 s on 4 vCPUs (Intel Xeon).", "Together these used 6.5 vCPU-minutes."]}}